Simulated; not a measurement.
{"formula": "SrLa2GeN4", "space_group": "Cmcm", "property": "effective masses", "method": {"name": "r²SCAN without spin–orbit coupling or phonons, as the bare bands' conductivity masses, averaged over each edge's carriers at 300 K", "program": "The DFT code and BoltzTraP2 26.3.1"}, "notes": ["A carrier's mass is the harmonic mean over directions.", "The distance to the next band is the least at one k-point, among the states within 0.1 eV of the edge.", "Coordinates of k are in the reciprocal axes of the conventional cell."], "caution": "Some of these results are doubtful; see the notes after them.", "structure": {"cell": {"a": 3.573, "b": 12.433, "c": 12.392}, "sites": [["Sr", "4c", 0, 0.0954, 0.25], ["La", "8f", 0, 0.3698, 0.041], ["Ge", "4c", 0, 0.8173, 0.25], ["N", "4a", 0, 0, 0], ["N", "4c", 0, 0.4093, 0.25], ["N", "8f", 0, 0.266, 0.6287]], "relaxed_in": "r²SCAN", "starting_structure": "a calculated one from the Alexandria database"}, "values": {"electron_mass_mₑ": 0.44, "electron_masses_by_direction_mₑ": {"along a": 0.23, "along c": 0.68, "along b": 1.1}, "electron_density_of_states_mass_mₑ": 0.78, "effective_density_of_conduction_states_at_300_K_per_cm3": 1.7e+19, "conduction_bottom_at": "Γ", "distance_to_the_next_conduction_band_eV": 0.09, "hole_mass_mₑ": 2.3, "hole_masses_by_direction_mₑ": {"along a": 1.1, "along c": 2.9, "along b": 9.8}, "hole_density_of_states_mass_mₑ": 3.4, "effective_density_of_valence_states_at_300_K_per_cm3": 1.6e+20, "valence_top_at": "zone-boundary point k = (0.5, 0.5, 0)", "distance_to_the_next_valence_band_eV": 0.0}, "ground_state": {"method": "r²SCAN", "program": "dft", "energy_above_hull_meV_per_atom": 95, "magnetic_order": "none"}, "notes_on_the_results": {"notes": ["HSE06 puts the conduction bottom at zone-boundary point k = (0, 1, 0), so the electrons' masses may differ from these.", "The gap of these bands, 0.82 eV, is well under HSE06's with spin–orbit coupling, 1.49, so a light band's mass is probably too light.", "The remaining notes are on the crystal's structure and ground state.", "At its size, the gap in r²SCAN is typically 20 to 40% too narrow, by our tests, and can be under half the real one."], "on_the_method": {"known_error": "These bands' gap is far from HSE06's, which our tests don't cover, and a light band's mass can then be off by a factor of two or more."}}, "run_times": {"this_property": ["r²SCAN single point with band energies, 6 runs (16 atoms, 80 k-points): from 15 s (bands at 50 k-points) to 23 s (bands at 320 k-points) on 16 vCPUs (AMD EPYC), summing to 2.0 min.", "BoltzTraP2, band interpolation and Boltzmann transport (16 atoms, 6 bands, 702 irreducible k-points): 23 s on 4 vCPUs (AMD EPYC).", "Together these used 33 vCPU-minutes."]}}